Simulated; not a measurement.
{"formula": "BaPtCl6", "space_group": "R-3m", "property": "band gap", "method": {"name": "HSE06, without phonons or spin–orbit coupling, but for the values that name the coupling", "program": "dft", "known_error": "We have no test on such crystals, and in our tests on nine compounds of Pd, Pt or Ir without moments, none an oxide, fluoride or chloride, HSE06 missed the measured gap by 0.3 eV on average, either way."}, "notes": ["If this gap lies between the filled and the empty d levels of Pt, excitations within that shell can absorb light far below it.", "The change that spin–orbit coupling makes to the gap is from HSE06 made self-consistent with it."], "caution": "The crystal's structure or ground state is in some doubt; see the notes after the results.", "values": {"band_gap_eV": 2.72, "gap_type": "direct", "valence_top_at": "Γ", "conduction_bottom_at": "Γ", "least_direct_gap_eV": 2.72, "band_gap_with_spin_orbit_eV": 2.74, "least_direct_gap_with_spin_orbit_eV": 2.74}, "structure": {"cell": {"a": 9.331, "c": 8.047}, "sites": [["Ba", "3a", 0, 0, 0], ["Pt", "3b", 0, 0, 0.5], ["Cl", "18h", 0.1157, 0.8843, 0.672]], "relaxed_in": "r²SCAN+rVV10", "starting_structure": "a calculated one, made by putting other elements into a structure from the Materials Project or the Crystallography Open Database and relaxing it with the learned potential PET-OMat"}, "ground_state": {"method": "r²SCAN+rVV10", "program": "dft", "energy_above_hull_meV_per_atom": 38, "band_gap_eV": 1.74, "band_gap_with_spin_orbit_eV": 1.72, "magnetic_order": "none"}, "notes_on_the_results": {"notes": ["The remaining notes are on the crystal's structure and ground state.", "The crystal's strongest bonds, judged by their lengths, formed chains before its relaxation, and now form a three-dimensional network.", "The crystal lies 38 meV per atom above another structure of this formula, one built by analogy with a form of SrPtCl₆, in space group C2/c."]}, "run_times": {"this_property": ["HSE06 single point with band energies, 2 runs (8 atoms): 9 s (3×3×3 k-mesh, bands at 1 k-point) and 12 s (54 k-points, bands at 2 k-points) on 16 vCPUs (AMD EPYC).", "HSE06+SOC single point with band energies (8 atoms, 3×3×3 k-mesh, bands at 1 k-point): 25 s on 16 vCPUs (AMD EPYC).", "Together these used 12 vCPU-minutes."]}}